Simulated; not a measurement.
{"formula": "NiCu", "space_group": "Pmmn", "property": "electric field gradients and quadrupole couplings", "method": {"name": "r²SCAN", "program": "our DFT code", "known_error": "In our tests on 74 crystals, none a known magnet or with a U, 83 quadrupole couplings lay typically 10% from the measured ones, but small ones can be far off, and in four salts with nearly degenerate d orbitals Fe's Mössbauer splittings were mostly 1.6 to 3 times too large."}, "notes": ["The gradients are for atoms at rest. Vzz is the tensor's principal value of largest size. A coupling is the size of eQVzz/h, for the isotope's tabulated quadrupole moment Q (Stone, IAEA, INDC(NDS)-0833, 2021).", "The gradient at Ni is less sure than the known error says. In our repeats of gradients over 0.3 × 10²¹ V/m² that passed our other checks, our DFT code's and VASP's sizes differed by over a quarter at 17 of 48 sites of Ni and 12 of 44 of Ir, against 4% of all others.", "The gradients are those of the magnetic state, whose order, uneven filling of the orbitals or slight distortion can give a site a gradient or an asymmetry that the structure's symmetry forbids. Where it makes a site's atoms differ, the largest is given. An NQR line leaves out the hyperfine field of that order, which would split it.", "The remaining notes are on the crystal's structure and ground state.", "r²SCAN can give a metal moments that are too large, or that the real one lacks, and can choose the wrong order."], "caution": "Some of these results are doubtful; see the notes after them.", "structure": {"origin_choice": 2, "cell": {"a": 2.492, "b": 3.501, "c": 5.01}, "sites": [["Ni", "2a", 0.25, 0.25, 0.1173], ["Cu", "2a", 0.25, 0.25, 0.6258]], "relaxed_in": "r²SCAN", "starting_structure": "a calculated one from the Alexandria database"}, "values": {"sites": {"Ni": {"Vzz_1e21_V_per_m2": -2.27, "asymmetry": 0.19, "isotope": "61Ni", "quadrupole_coupling_size_MHz": 8.9, "highest_NQR_line_MHz": 4.48}, "Cu": {"Vzz_1e21_V_per_m2": -0.41, "asymmetry": 0.16, "Vzz_axis": "along c (towards a neighbouring Ni)", "isotope": "63Cu", "quadrupole_coupling_size_MHz": 2.18, "highest_NQR_line_MHz": 1.09}}}, "ground_state": {"method": "r²SCAN", "program": "our DFT code", "energy_above_hull_meV_per_atom": 49, "magnetic_order": "antiferromagnetic", "kind_of_order_is_decided_in_this_method": false}, "notes_on_the_results": {"notes": ["By Löwdin's projections, Cu's d orbitals hold 9.77 electrons, and dxy + dx²−y² − (dxz + dyz)/2 − dz² is 0.00, with z along the axis of Vzz. These counts move charge from anions to cations, so they compare only between sites with like neighbours, and to about 0.03 electron. A positive imbalance makes Vzz more positive, but uneven p orbitals, which aren't counted, often outweigh it.", "At Ni, a coarser mesh of k-points may change the gradient by up to a quarter, or by 0.04 × 10²¹ V/m² where it is small.", "The remaining notes are on the crystal's structure and ground state.", "Another structure of this formula, one from the Materials Project in space group R-3m, lies 10 meV per atom below the crystal.", "The magnetic order is undecided, since the lowest states are too close to rank with confidence."]}, "run_times": {"this_property": ["Our DFT code, r²SCAN single point with electric field gradients, 2 runs (8 atoms, spin-polarised): 49 s (2,200 k-points) and 1.8 min (4,416 k-points) on 16 vCPUs (AMD EPYC).", "Our DFT code, r²SCAN single point (8 atoms, 2,400 k-points, spin-polarised): 65 s on 16 vCPUs (AMD EPYC).", "Together these used 60 vCPU-minutes."]}}